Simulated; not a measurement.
{"series": "A metal's adatom takes a ligand from the terrace and desorbs (the metal and its face: Mo on Mo(110); the element that it takes: F; its other ligands, which are O atoms: 1; the atoms of that element on the cell's terrace: 9)", "what_changes": "the atoms of that element that it already has", "about": "These values are gathered from the members' own records, and the series may have further members that aren't given here. A pair of members is compared in the methods that have both. The methods disagree on it if two put it in opposite orders, each by more than any stated margin, and it's otherwise too close to tell if one is within that margin. Signs are counted likewise. A percentage is null where the mean size is within the margin. Agreement between methods doesn't show that they're right.", "quantities": [{"quantity": "the barrier to the ligand's uptake, from the lowest earlier minimum, in eV"}, {"quantity": "the reaction energy of the ligand's uptake, to the lowest adsorbed product found, in eV", "methods_and_checks": ["Plane-wave PAW DFT on slabs in the DFT code, with no zero-point terms. A learned potential proposed the structures, r²SCAN+rVV10 converged them, and any other method is a single point on those. This sort of step hasn't been checked against measurements. In a related check of 14 measured bonds of H, O, Cl and I atoms to metals, r²SCAN+rVV10 overbound by a mean 12% (28% in the four with a halogen), where RPBE erred by 5%. RPBE has no dispersion term, so can put a state that dispersion binds, as it does a large adsorbed molecule, far too high. The methods' agreement is therefore also counted without it."], "agreement": {"margin": 0.03, "all methods but RPBE": {"on_each_pair's_order": {"agree": 3, "disagree": 0}}, "all methods": {"on_each_pair's_order": {"agree": 3, "disagree": 0}}, "rev-vdW-DF2 against r²SCAN+rVV10": {"on_each_pair's_order": {"agree": 3, "disagree": 0}, "mean_difference": -0.0867, "mean_absolute_difference_as_percent_of_the_mean_size": 26.4}, "RPBE against r²SCAN+rVV10": {"on_each_pair's_order": {"agree": 3, "disagree": 0}, "mean_difference": -0.12, "mean_absolute_difference_as_percent_of_the_mean_size": 54.7}}}, {"quantity": "the desorption energy of the lowest adsorbed product found, in eV", "methods_and_checks": ["Plane-wave PAW DFT on slabs in the DFT code, with no zero-point terms. A learned potential proposed the structures, r²SCAN+rVV10 converged them, and any other method is a single point on those. This sort of step hasn't been checked against measurements. In a related check of 14 measured bonds of H, O, Cl and I atoms to metals, r²SCAN+rVV10 overbound by a mean 12% (28% in the four with a halogen), where RPBE erred by 5%. RPBE has no dispersion term, so can put a state that dispersion binds, as it does a large adsorbed molecule, far too high. The methods' agreement is therefore also counted without it."]}, {"quantity": "the reaction energy, to the product in the gas, in eV", "methods_and_checks": ["Plane-wave PAW DFT on slabs in the DFT code, with no zero-point terms. A learned potential proposed the structures, r²SCAN+rVV10 converged them, and any other method is a single point on those. This sort of step hasn't been checked against measurements. In a related check of 14 measured bonds of H, O, Cl and I atoms to metals, r²SCAN+rVV10 overbound by a mean 12% (28% in the four with a halogen), where RPBE erred by 5%. RPBE has no dispersion term, so can put a state that dispersion binds, as it does a large adsorbed molecule, far too high. The methods' agreement is therefore also counted without it."], "agreement": {"margin": 0.03, "all methods but RPBE": {"on_each_pair's_order": {"agree": 2, "disagree": 1}}, "all methods": {"on_each_pair's_order": {"agree": 2, "disagree": 1}}, "rev-vdW-DF2 against r²SCAN+rVV10": {"on_each_pair's_order": {"agree": 2, "disagree": 1}, "mean_difference": -0.637, "mean_absolute_difference_as_percent_of_the_mean_size": 14.5}, "RPBE against r²SCAN+rVV10": {"on_each_pair's_order": {"agree": 2, "disagree": 1}, "mean_difference": -2.44, "mean_absolute_difference_as_percent_of_the_mean_size": 55.6}}}]}